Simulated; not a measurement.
{"formula": "Ba4LaSn3O12", "space_group": "Im-3m", "property": "orbital make-up of the electronic states", "method": {"name": "r²SCAN, with Löwdin's projections of the states", "program": "our DFT code", "known_error": "In our tests on 61 crystals, our DFT code and VASP agreed within 0.05 eV on a centre and 1 point on a share nine times in ten, but another choice of orbitals often changes a share by 10 to 60% of itself, and typically moves a centre by 0.1 eV, or by 0.3 for an early metal's d and 0.7 for a metal's p."}, "notes": ["Our DFT code projects the states on free atoms' orbitals, made orthogonal by Löwdin's method, and our own script averages over energy, so counts and shares are approximate.", "A shell's centre is the mean energy of the middle 80% of its filled states, over all its element's atoms, and its marks are the means around their 10% and 90% points. Its count includes its share of the bonds, so a formally empty shell has one too.", "What a shell has below the lowest energy that is counted, as in the 2s bands of N, O and F, is left out, so its count can be short.", "Energies are from the Fermi level, and states are counted down to −12 eV, or −17 for Ba 5p and Sn 5s. A shell may have gaps between its marks, so its centre is a mean and needn't be a level. Weight in a distant band can pull a mark far out, and the centre too.", "Densities of states are of both spins, and are converged to about 5%, except beside narrow peaks and in dips. Those at the Fermi level are averaged over about 0.1 eV, so beside a steep edge they take in its tail.", "The rest of the states lies in shells that aren't named, such as most elements' outer s, or in no orbital, as between the atoms. Most metals' empty p shells aren't projected on, so their neighbours' counts and shares take in part of that weight.", "The empty d shell of Ba is projected on for the shares, and not for the counts.", "The d shells of Ba and La are wide enough to take in part of the neighbours' states, so their weight in the filled states and at the Fermi level can be too high.", "The f shell of La is empty in the free atom, so its count is mixed in from other states, and its weight in the filled states and at the Fermi level depends much on the projection.", "These states are calculated without spin–orbit coupling, which would split Ba 5p and Sn 5p.", "The remaining notes are on the crystal's structure and ground state.", "Without a U, r²SCAN can turn an insulating oxide or halide with moments into a metal.", "r²SCAN can give a metal moments that are too large, or that the real one lacks, and can choose the wrong order."], "caution": "The crystal's structure or ground state is in some doubt; see the notes after the results.", "values": {"filled_shells": {"Ba 5p": {"electrons_per_atom": 5.9, "centre_eV": -10.76, "lower_mark_eV": -11.0, "upper_mark_eV": -10.5}, "La 5d": {"electrons_per_atom": 1.4, "centre_eV": -2.47, "lower_mark_eV": -6.8, "upper_mark_eV": -1.0}, "La 4f": {"electrons_per_atom": 0.3, "centre_eV": -1.39, "lower_mark_eV": -3.2, "upper_mark_eV": -0.4}, "Sn 5s": {"electrons_per_atom": 0.6, "centre_eV": -5.88, "lower_mark_eV": -8.2, "upper_mark_eV": -3.7}, "Sn 5p": {"electrons_per_atom": 0.9, "centre_eV": -3.27, "lower_mark_eV": -5.5, "upper_mark_eV": -1.6}, "O 2p": {"electrons_per_atom": 5.1, "centre_eV": -1.49, "lower_mark_eV": -3.9, "upper_mark_eV": -0.4}}, "states_at_the_fermi_level_per_eV_per_atom": 0.46, "mean_states_per_eV_per_atom_in_ranges_from_the_fermi_level": {"−1.5 to 0 eV": 1.2, "−0.3 to 0 eV": 0.8, "0 to 0.3 eV": 0.17, "0 to 1.5 eV": 0.034}, "shares_at_the_fermi_level_percent": {"O 2p": 96, "Ba 5d": 2, "the rest": 2}, "states_at_the_fermi_level_per_eV_per_atom_of_its_element": {"Ba 5d": 0.043, "La 5d": 0.003, "La 4f": 0.014, "Sn 5s": 0.001, "Sn 5p": 0.005, "O 2p": 0.74}}, "structure": {"cell": {"a": 8.538}, "sites": [["Ba", "8c", 0.25, 0.25, 0.25], ["La", "2a", 0, 0, 0], ["Sn", "6b", 0, 0.5, 0.5], ["O", "12d", 0.25, 0, 0.5], ["O", "12e", 0.2692, 0, 0]], "relaxed_in": "r²SCAN", "starting_structure": "a calculated one from the Alexandria database"}, "ground_state": {"method": "r²SCAN", "program": "our DFT code", "energy_above_hull_meV_per_atom": 74, "magnetic_order": "ferromagnetic", "kind_of_order_is_decided_in_this_method": false}, "notes_on_the_results": {"notes": ["Within 1.5 eV of the Fermi level the density of states, per eV and atom and averaged over about 0.1 eV, is highest (1.62) at −0.80 eV. It stays above half of that from −1.88 to −0.18 eV, which reaches beyond those 1.5 eV. Within 1.5 eV of the Fermi level it is lowest (0.000) at the upper end of that range.", "The remaining notes are on the crystal's structure and ground state.", "The magnetic order is undecided, since a rougher run with opposed spins, which are slight within the atomic spheres, ended near or below parallel spins and wasn't followed up.", "The ground state's Fermi level lies about 0.1 eV below a gap of about 3.7 eV, with 1 hole between them for every 20 atoms. A functional without exact exchange, or a high symmetry, can spread out a carrier that the real crystal traps."]}, "run_times": {"this_property": ["Our DFT code, r²SCAN single point with density of states, 2 runs (20 atoms, 6×6×6 k-mesh, 11×11×11 k-mesh for the density of states, spin-polarised): 45 to 63 s each on 16 vCPUs.", "Of these, the runs added for the analysis of the shells (methods run: r²SCAN) used 12 vCPU-minutes.", "Of these, the runs added for the analysis of the Fermi level (methods run: r²SCAN) used 17 vCPU-minutes.", "A calculation may also rest on runs that weren't added for it."]}}